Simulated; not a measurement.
{"title": "Co-reactant's ligand exchange, on β-Si₃N₄(0001) with 6.0 NH₂ and 6.0 NH per nm²: first Si₂Cl₆ binds at N–H and loses Cl as HCl; and in this step N₂H₄ replaces the grafted group's Cl with NHNH₂, releasing HCl", "sort": "co-reactant's ligand exchange", "process": "Steps of this sort occur in a co-reactant's half-cycle of atomic layer deposition. These molecules and this surface are one of many combinations that were calculated for comparison, and need not be a working process.", "equation": "N–Si(SiCl₃)Cl₂* + N₂H₄ → N–Si(SiCl₃)Cl(NHNH₂)* + HCl", "notation": "A star marks what is bound to the surface. The atoms before a grafted atom count the surface's hydrogens that its ligands have taken, and it may be bonded to more. SiCl₃ is trichlorosilyl.", "surface": "β-Si₃N₄(0001) with 6.0 NH₂ and 6.0 NH per nm², carrying the product of N–H* + Si₂Cl₆ → N–Si(SiCl₃)Cl₂* + HCl. Its Si atom is bonded to one NH of the face's own", "molecules": ["Si₂Cl₆, hexachlorodisilane (HCDS)", "N₂H₄, hydrazine", "HCl, hydrogen chloride"], "series": [{"series": "on several surfaces: first Si₂Cl₆ binds at X–H and loses Cl as HCl; and in this step N₂H₄ replaces the grafted group's Cl with NHNH₂, releasing HCl", "what_changes": "the surface", "here": "β-Si₃N₄(0001) with 6.0 NH₂ and 6.0 NH per nm²"}, {"series": "on β-Si₃N₄(0001) with 6.0 NH₂ and 6.0 NH per nm²: first a precursor of Si binds at N–H and loses Cl as HCl; and in this step N₂H₄ replaces the grafted group's Cl with NHNH₂, releasing HCl", "what_changes": "the rest of the precursor", "here": "Si₂Cl₆"}, {"series": "on β-Si₃N₄(0001) with 6.0 NH₂ and 6.0 NH per nm²: first Si₂Cl₆ binds at N–H and loses Cl as HCl; and in this step HY replaces the grafted group's Cl with Y, releasing HCl", "what_changes": "the molecule HY", "here": "N₂H₄"}], "method": {"slab": "The slab was cut from the bulk crystal, with five atomic planes. Its lowest layers are held at the bulk's places, and their cut bonds are capped with H. Its top was annealed with the learned potential PET-MAD-S 1.6, and r²SCAN+rVV10 then chose among several forms. The cell has r²SCAN+rVV10's own lattice constants. The crystal's own narrow channels run straight through the slab, to its held back. For this record DFT relaxed all but the 60 held atoms of the slab's 165 (Si₄₇N₆₉H₄₄Cl₅), in a periodic cell of 13.16 by 13.16 Å at 120° (1.50 nm²) that is 27.5 Å high.", "dft": "Plane-wave PAW DFT in our DFT code, with a cutoff of 510 eV (around which the plane waves fade out), the Γ point alone, Gaussian smearing of 0.01 eV and a dipole correction. Each gas is one molecule in a box, at the same cutoff. Structures were converged on r²SCAN+rVV10's own forces, to 0.03 eV/Å unless a doubt says otherwise, by our optimiser, in which a learned potential only chooses the next point. Each energy is then a single point with a search for lower electronic states, magnetic ones included. The values in HSE06-D3(BJ), rev-vdW-DF2, RPBE and ωB97M-V are such single points on r²SCAN+rVV10's structures, and not those methods' own minima or saddles. RPBE has no dispersion term, so can put a state that dispersion binds, as it does a large adsorbed molecule, far too high.", "search": "Paths were searched with the potential PET-MAD (PET-MAD-S 1.6, learned from r²SCAN without spin), with D3(BJ) added. From 8 choices of reacting atoms it relaxed 224 poses with the bonds half made, tried to climb from 33 of them to saddles, and drove the bonds from 20 other starts, and found 30 paths, repeats included. The choices were of these sorts: at the grafted Si, with the molecule's hydrogen going straight to the Cl; at the grafted Si, with the proton brought to an NH bonded to two Si; at the grafted Si, with the proton brought to an NH₂ bonded to one Si. A second learned potential made 164 further searches for saddles and relaxed 200 poses of the adsorbed gas. 6 of the lowest paths were then tried in DFT. Each saddle has a negative curvature in DFT, and was followed down on both sides. A lower path, or another reaction altogether, may exist. Any barrier between the gas and the path's start wasn't searched for in DFT.", "clusters": "A value “on a cluster” is the slab's in ωB97M-V, plus the named method's less ωB97M-V's on H14Cl2N4Si3, which is cut from each structure around the reacting atoms, with H on its 7 cut bonds. A gas is its own cluster. Those runs are our DFT code's, all-electron and scalar-relativistic, with the functionals in x2c-TZVPPall with added diffuse functions, and with no counterpoise correction. CCSD(T) is on restricted Hartree–Fock orbitals, with a frozen core and frozen natural orbitals, in x2c-TZVPPall, and MP2 adds the step to x2c-QZVPPall with diffuse functions, without extrapolating. Whatever the cluster leaves out, such as most of a molecule's binding by dispersion, stays the hybrid's. As a test of the cut, the change from r²SCAN+rVV10 to ωB97M-V in the reaction energy differs by 0.02 eV between cluster and slab, or 6% of that value.", "zero_point_terms": "They are harmonic, from the vibrations of 16 atoms at and around the reacting bonds, with all the others held. Each is for r²SCAN+rVV10's own states, and needn't suit a method whose value is between others.", "warnings": "The optimiser's points go through the program's interface for dynamics, which can warn of a trajectory's energy whenever the search jumps to an unrelated structure. A real change of electronic state at a given structure shows against its single point, and is then listed as a doubt."}, "known_errors": ["This sort of step missed our check against measurements. Against 4 measured apparent activation energies, of silanes with silica's OH and of water with Al–CH₃, with zero-point terms added, r²SCAN+rVV10 was off by 0.27 eV on average (31% of their mean size), and too low in 2. On the same structures the error was 0.26 eV (30%) in HSE06-D3(BJ), 0.28 eV (33%) in rev-vdW-DF2, 0.48 eV (56%) in RPBE. Of 5 differences over 0.3 eV between those cases, r²SCAN+rVV10 had the right sign in 3, and was off by 0.45 eV (55%) on average. One reference was measured in supercritical CO₂, and one is our slope through two measured rates. No barrier of a metal precursor, or on a nitride, was checked. As a rough test of energies, one molecule's ligand exchanges in r²SCAN+rVV10 released this share of a whole cycle's measured heat, which includes the film's condensation: 72% for Al₂O₃.", "In 97 random steps of this kind, searched with one potential, a second search with twice the tries found a path more than 0.1 eV lower, or one with no barrier, in 16, where barriers averaged 0.9 eV. Three slower ones hadn't ended, and neither search can find a mechanism that wasn't among its routes.", "On our structures, mostly of non-metals, VASP's single points repeated 133 of r²SCAN+rVV10's barriers to 0.008 eV on average (1% of their mean size), and 159 reaction energies to 0.012 eV (1%). A finer k-mesh moved such values by under 0.01 eV on average (under 1%), and by 0.17 eV at most.", "Energies are electronic ones, extrapolated to no smearing, with no zero-point, thermal or entropy terms and no spin–orbit coupling. They hold for this slab and coverage, and the slab's size wasn't varied for this case."], "doubts": ["Some of these results are doubtful; see the notes after them."], "reacting_bonds": {"site_and_mechanism": "at the grafted Si, with the proton brought to an NH₂ bonded to one Si (as the search began, since a pair that it drew together doesn't meet on the path)", "bonds_to_form": ["Si159–N166"], "bonds_to_break": ["N166–H168", "Si159–Cl165"], "pairs_that_the_search_drew_together": ["H168–Cl165", "H168–N142"]}, "outcome": "Three saddles were found on the path. The path's largest rise is from the adsorbed complex to the products apart.", "values": [{"quantity": "barrier", "definition": "The energy of saddle 1 less that of the adsorbed complex. It's the path's largest rise from a minimum to a later saddle. The path itself starts 0.59 eV above the latter, and no barrier between those two was calculated.", "eV": null, "withheld_because": ["The adsorbed complex is probably already the adduct into which the top saddle leads, so this rise would be that adduct's release."]}, {"quantity": "saddle's energy from the gas", "definition": "The energy of saddle 1 less that of the reactants apart. It's negative where the saddle lies below the gas's level.", "eV": {"r²SCAN+rVV10": 0.1, "CCSD(T) on a cluster": 0.13, "HSE06-D3(BJ)": 0.18, "rev-vdW-DF2": 0.16, "RPBE": 0.69, "ωB97M-V": 0.12}, "agreement": "The slab's 4 methods with dispersion agree on the sign, and span 0.08 eV. RPBE, without dispersion, has the same sign as r²SCAN+rVV10.", "zero_point_term_to_add_eV": {"r²SCAN+rVV10": 0.05}}, {"quantity": "reverse barrier", "definition": "The energy of saddle 1 less that of the path's end. It's the largest such rise on the way back from the path's end.", "eV": {"r²SCAN+rVV10": 0.8, "CCSD(T) on a cluster": 0.7, "HSE06-D3(BJ)": 0.85, "rev-vdW-DF2": 0.78, "RPBE": 0.64, "ωB97M-V": 0.72}, "agreement": "The slab's 4 methods with dispersion span 0.13 eV, or 16% of r²SCAN+rVV10's value.", "zero_point_term_to_add_eV": {"r²SCAN+rVV10": -0.03}}, {"quantity": "largest rise", "definition": "Each method's own largest rise from one state to a later one, between the reactants and the products, among the states that it calculated. In r²SCAN+rVV10 it's from the adsorbed complex to the products apart.", "eV": null, "withheld_because": ["The adsorbed complex is probably already the adduct into which the top saddle leads, so this rise would be that adduct's release."]}, {"quantity": "adsorption energy", "definition": "The energy of the adsorbed complex less that of the reactants apart. It's negative where the gas binds. In that state Si159–N166 formed already, though none of the step's bonds has parted. Only places near the reacting sites were searched.", "eV": {"r²SCAN+rVV10": -0.82, "CCSD(T) on a cluster": -0.73, "HSE06-D3(BJ)": -0.72, "rev-vdW-DF2": -0.72, "RPBE": 0.06, "ωB97M-V": -0.76}, "agreement": "The slab's 4 methods with dispersion agree on the sign, and span 0.10 eV, or 12% of r²SCAN+rVV10's value. RPBE, without dispersion, has the opposite sign to r²SCAN+rVV10.", "zero_point_term_to_add_eV": {"r²SCAN+rVV10": 0.12}}, {"quantity": "reaction energy", "definition": "The energy of the products apart less that of the reactants apart. It's negative where the step releases energy. The surface after was relaxed from this path's end, and may not be in its lowest form.", "eV": {"r²SCAN+rVV10": 0.35, "CCSD(T) on a cluster": 0.3, "HSE06-D3(BJ)": 0.4, "rev-vdW-DF2": 0.36, "RPBE": 0.63, "ωB97M-V": 0.31}, "agreement": "The slab's 4 methods with dispersion agree on the sign, and span 0.09 eV, or 26% of r²SCAN+rVV10's value. RPBE, without dispersion, has the same sign as r²SCAN+rVV10.", "zero_point_term_to_add_eV": {"r²SCAN+rVV10": -0.1}}, {"quantity": "reaction energy to the lowest product found", "definition": "The same equation's energy, to the lowest product of a separate search over sites and conformers, which a learned potential proposed and DFT relaxed. No path to that product was calculated. This case's series take this value. Its route or site, before it relaxed: at the grafted Si, with the molecule's hydrogen going straight to the Cl. In it Si159 is bonded to N134, N166, Cl164 and Si161; N166 is bonded to H169, N167 and Si159.", "eV": {"r²SCAN+rVV10": 0.15, "HSE06-D3(BJ)": 0.22, "rev-vdW-DF2": 0.15, "RPBE": 0.42, "ωB97M-V": 0.12}, "agreement": "The slab's 4 methods with dispersion agree on the sign, and span 0.10 eV, or 67% of r²SCAN+rVV10's value. RPBE, without dispersion, has the same sign as r²SCAN+rVV10."}, {"quantity": "reaction energy before anything leaves", "definition": "The energy of the path's end less that of the reactants apart. At the path's end the acid is a salt, with its proton on N142, 3.2 Å from the halide.", "eV": {"r²SCAN+rVV10": -0.7, "CCSD(T) on a cluster": -0.57, "HSE06-D3(BJ)": -0.67, "rev-vdW-DF2": -0.62, "RPBE": 0.05, "ωB97M-V": -0.59}, "agreement": "The slab's 4 methods with dispersion agree on the sign, and span 0.11 eV, or 16% of r²SCAN+rVV10's value. RPBE, without dispersion, has the opposite sign to r²SCAN+rVV10.", "zero_point_term_to_add_eV": {"r²SCAN+rVV10": 0.08}}, {"quantity": "desorption energy of what leaves", "definition": "The energy of the products apart less that of the path's end. It includes the surface's relaxation afterwards, and no barrier to it was searched for. At the path's end the acid is a salt, with its proton on N142, 3.2 Å from the halide.", "eV": {"CCSD(T) on a cluster": 0.87, "HSE06-D3(BJ)": 1.07, "rev-vdW-DF2": 0.98, "RPBE": 0.58, "ωB97M-V": 0.9}, "zero_point_term_to_add_eV": {"r²SCAN+rVV10": -0.19}}], "rate_constants": {"about": "log₁₀ of rates in s⁻¹ over one saddle at one site, by harmonic transition-state theory. Each takes its method's energies, and r²SCAN+rVV10's quantum vibrations of the atoms that the zero-point terms cover, with those under 50 cm⁻¹ raised to that. The spread is that of the methods with dispersion. It isn't the whole error, since tunnelling, other paths, anharmonic motion and the other atoms' entropy are left out. None is given where a barrier is too low for the theory, or from a molecule that the method binds by under 3kT. They haven't been checked against measurements, and aren't rates of growth or etching.", "tables": [{"of": "From the gas over saddle 1. It's for a free site and an ideal gas at 1 Torr, and holds while adsorbed molecules mostly desorb again. None is given where they would mostly fill the site. The products lie above this saddle, so the whole step can be far slower.", "rates": [{"celsius": 100, "log10_per_second": {"r²SCAN+rVV10": -0.7, "CCSD(T) on a cluster": -1.0, "HSE06-D3(BJ)": -1.8, "rev-vdW-DF2": -1.5, "RPBE": -8.7, "ωB97M-V": -1.0}, "spread_in_decades": 1.1}, {"celsius": 200, "log10_per_second": {"r²SCAN+rVV10": -0.2, "CCSD(T) on a cluster": -0.4, "HSE06-D3(BJ)": -1.0, "rev-vdW-DF2": -0.8, "RPBE": -6.5, "ωB97M-V": -0.4}, "spread_in_decades": 0.8}, {"celsius": 300, "log10_per_second": {"r²SCAN+rVV10": 0.2, "CCSD(T) on a cluster": 0.0, "HSE06-D3(BJ)": -0.5, "rev-vdW-DF2": -0.3, "RPBE": -5.0, "ωB97M-V": 0.0}, "spread_in_decades": 0.7}, {"celsius": 400, "log10_per_second": {"r²SCAN+rVV10": 0.5, "CCSD(T) on a cluster": 0.3, "HSE06-D3(BJ)": -0.1, "rev-vdW-DF2": 0.0, "RPBE": -3.9, "ωB97M-V": 0.3}, "spread_in_decades": 0.6}]}, {"of": "Backwards from the path's end over saddle 1. The molecule can desorb instead, so this doesn't rank gases by how readily they react.", "rates": [{"celsius": 100, "log10_per_second": {"r²SCAN+rVV10": 2.7, "CCSD(T) on a cluster": 4.1, "HSE06-D3(BJ)": 2.0, "rev-vdW-DF2": 2.9, "RPBE": 4.8, "ωB97M-V": 3.8}, "spread_in_decades": 2.1}, {"celsius": 200, "log10_per_second": {"r²SCAN+rVV10": 5.0, "CCSD(T) on a cluster": 6.1, "HSE06-D3(BJ)": 4.4, "rev-vdW-DF2": 5.2, "RPBE": 6.7, "ωB97M-V": 5.9}, "spread_in_decades": 1.7}, {"celsius": 300, "log10_per_second": {"r²SCAN+rVV10": 6.6, "CCSD(T) on a cluster": 7.4, "HSE06-D3(BJ)": 6.1, "rev-vdW-DF2": 6.7, "RPBE": 7.9, "ωB97M-V": 7.3}, "spread_in_decades": 1.3}, {"celsius": 400, "log10_per_second": {"r²SCAN+rVV10": 7.6, "CCSD(T) on a cluster": 8.4, "HSE06-D3(BJ)": 7.2, "rev-vdW-DF2": 7.8, "RPBE": 8.8, "ωB97M-V": 8.2}, "spread_in_decades": 1.2}]}]}, "states": {"about": "All of these are r²SCAN+rVV10's, unless a key names another method. An atom's number is its place in the cell, and a bonded neighbour is any atom within about 1.3 times the sum of the covalent radii, which at a saddle can be a mere contact. Energies count from the surface before the step, with any arriving gas far away. An imaginary wavenumber is from DFT's curvature along a direction that the optimiser's model gave, so its size is a lower limit. Stiff vibrations are the harmonic ones above 1300 cm⁻¹, of the atoms around the reacting bonds alone. Bader's charges are left out where their basins were doubtful, and on a slab with covalent bonds between like atoms, where their signs can mislead. Löwdin's are on another scale, and are too positive by the electrons that their orbitals miss, as their mean shows. A slab's gap and edges are those of the whole thin slab at its k-points, surface states and underside included, so they aren't the material's own. Where a molecule has no bound empty level, its LUMO is a state of its box. The dipole is the whole cell's, and is positive where its positive end is on top.", "in_order": [{"state": "the surface before the step", "is": "a minimum", "lengths_Å": {"Si159–Cl165": 2.06}, "stiff_vibrations_per_cm": [1542, 3021, 3528, 3628], "bonded_neighbours_Å": {"N142": "H146 1.01, H148 1.01, Si89 1.72", "Si159": "N134 1.67, Cl165 2.06, Cl164 2.07, Si161 2.34", "Cl165": "Si159 2.06"}, "loewdin_charges_e": {"N142": -0.89, "Si159": 1.01, "Cl165": -0.23, "mean of all atoms": 0.05}, "gap_eV": {"r²SCAN+rVV10": 3.37, "HSE06-D3(BJ)": 4.21}, "band_edges_from_the_vacuum_eV": {"r²SCAN+rVV10": {"highest_filled": -4.98, "lowest_empty": -1.61}, "HSE06-D3(BJ)": {"highest_filled": -5.58, "lowest_empty": -1.36}}, "dipole_e_Å": 0.16}, {"state": "the arriving gas", "is": "a molecule of N₂H₄", "lengths_Å": {"N166–H168": 1.02}, "stiff_vibrations_per_cm": [1305, 1338, 1673, 1686, 3441, 3453, 3547, 3556], "bonded_neighbours_Å": {"N166": "H169 1.01, H168 1.02, N167 1.43", "H168": "N166 1.02"}, "bader_charges_e": {"N166": -0.69, "H168": 0.33}, "loewdin_charges_e": {"N166": -0.51, "H168": 0.3, "mean of all atoms": 0.04}, "homo_lumo_gap_eV": {"r²SCAN+rVV10": 5.77, "HSE06-D3(BJ)": 6.32}}, {"state": "the adsorbed complex", "is": "a minimum off the path, the lowest that was found with the gas whole, which may lie at another site", "energy_eV": -0.82, "lengths_Å": {"N166–H168": 1.03, "N166–Si159": 1.88, "H169–N142": 1.82}, "bonded_neighbours_Å": {"N142": "H146 1.01, H148 1.01, Si89 1.74", "Si159": "N134 1.70, N166 1.88, Cl164 2.23, Cl165 2.33, Si161 2.36", "H168": "N166 1.03", "H169": "N166 1.05"}, "bader_charges_e": {"N142": -1.53, "Si159": 2.6, "N166": -1.07, "H168": 0.46, "H169": 0.49, "sum over the atoms from the gas": -0.02}, "loewdin_charges_e": {"N142": -0.85, "Si159": 1.04, "N166": -0.36, "H168": 0.34, "H169": 0.33, "mean of all atoms": 0.05}, "gap_eV": {"r²SCAN+rVV10": 3.43, "HSE06-D3(BJ)": 4.28}, "dipole_e_Å": -0.2}, {"state": "the path's start", "is": "a minimum", "energy_eV": -0.23, "lengths_Å": {"Si159–N166": 4.28, "N166–H168": 1.01, "Si159–Cl165": 2.06, "H168–Cl165": 4.53, "H168–N142": 4.39}}, {"state": "saddle 1", "is": "a saddle", "energy_eV": 0.1, "lengths_Å": {"Si159–N166": 3.03, "N166–H168": 1.02, "Si159–Cl165": 2.09, "H168–Cl165": 3.15, "H168–N142": 2.94}, "angles_deg": {"H168–N166–Si159": 120, "Cl165–Si159–N166": 68}, "imaginary_wavenumber_per_cm": 93, "bonded_neighbours_Å": {"N142": "H146 1.01, H148 1.01, Si89 1.72", "Si159": "N134 1.68, Cl164 2.08, Cl165 2.09, Si161 2.36", "Cl165": "Si159 2.09", "N166": "H169 1.02, H168 1.02, N167 1.47", "H168": "N166 1.02"}, "loewdin_charges_e": {"N142": -0.89, "Si159": 1.03, "Cl165": -0.23, "N166": -0.5, "H168": 0.3, "mean of all atoms": 0.05}, "gap_eV": {"r²SCAN+rVV10": 3.47, "HSE06-D3(BJ)": 4.32}, "dipole_e_Å": -0.02}, {"state": "intermediate 1", "is": "a minimum", "energy_eV": -0.69, "lengths_Å": {"Si159–N166": 1.92, "Si159–Cl165": 2.25, "H168–Cl165": 2.62, "H168–N142": 1.97}}, {"state": "saddle 2", "is": "a saddle", "energy_eV": -0.4, "lengths_Å": {"Si159–N166": 1.83, "N166–H168": 1.41, "Si159–Cl165": 2.3, "H168–Cl165": 2.77, "H168–N142": 1.24}, "angles_deg": {"H168–N166–Si159": 115, "Cl165–Si159–N166": 83}, "imaginary_wavenumber_per_cm": 734, "bonded_neighbours_Å": {"N142": "H148 1.02, H146 1.02, H168 1.24, Si89 1.80", "Si159": "N134 1.72, N166 1.83, Cl164 2.27, Cl165 2.30, Si161 2.36", "Cl165": "Si159 2.30", "N166": "H169 1.02, N167 1.45, Si159 1.83", "H168": "N142 1.24"}, "bader_charges_e": {"N142": -1.47, "Si159": 2.61, "Cl165": -0.76, "N166": -1.11, "H168": 0.51}, "loewdin_charges_e": {"N142": -0.72, "Cl165": -0.41, "N166": -0.47, "H168": 0.3, "mean of all atoms": 0.05}, "gap_eV": {"r²SCAN+rVV10": 3.97, "HSE06-D3(BJ)": 4.82}, "dipole_e_Å": -0.46}, {"state": "intermediate 2", "is": "a minimum", "energy_eV": -0.47, "lengths_Å": {"Si159–N166": 1.79, "N166–H168": 1.98, "Si159–Cl165": 2.32, "H168–Cl165": 2.77}}, {"state": "saddle 3", "is": "a saddle", "energy_eV": -0.42, "lengths_Å": {"Si159–N166": 1.77, "N166–H168": 1.9, "Si159–Cl165": 2.81, "H168–Cl165": 2.77, "H168–N142": 1.06}, "angles_deg": {"H168–N166–Si159": 116, "Cl165–Si159–N166": 75}, "imaginary_wavenumber_per_cm": 54, "bonded_neighbours_Å": {"N142": "H148 1.02, H146 1.03, H168 1.06, Si89 1.83", "Si159": "N134 1.71, N166 1.77, Cl164 2.17, Si161 2.34", "Cl165": "none", "N166": "H169 1.02, N167 1.45, Si159 1.77", "H168": "N142 1.06"}, "loewdin_charges_e": {"N142": -0.66, "Si159": 1.08, "Cl165": -0.59, "N166": -0.55, "H168": 0.34, "mean of all atoms": 0.05}, "gap_eV": {"r²SCAN+rVV10": 4.29, "HSE06-D3(BJ)": 5.07}, "dipole_e_Å": -0.66}, {"state": "the path's end", "is": "a minimum", "energy_eV": -0.7, "lengths_Å": {"Si159–N166": 1.73, "N166–H168": 2.13, "Si159–Cl165": 4.82, "H168–Cl165": 3.22, "H168–N142": 1.02}, "bonded_neighbours_Å": {"N142": "H168 1.02, H146 1.04, H148 1.07, Si89 1.81", "Si159": "N134 1.69, N166 1.73, Cl164 2.09, Si161 2.35", "Cl165": "none", "N166": "H169 1.01, N167 1.44, Si159 1.73", "H168": "N142 1.02"}, "loewdin_charges_e": {"N142": -0.67, "Si159": 1.1, "Cl165": -0.65, "N166": -0.59, "H168": 0.34, "mean of all atoms": 0.05}, "gap_eV": {"r²SCAN+rVV10": 4.02, "HSE06-D3(BJ)": 4.9}, "dipole_e_Å": -0.48}, {"state": "the surface after the step", "is": "a minimum", "lengths_Å": {"Si159–N166": 1.7}, "bonded_neighbours_Å": {"N142": "H148 1.01, H146 1.01, Si89 1.71", "Si159": "N134 1.68, N166 1.70, Cl164 2.10, Si161 2.35", "N166": "H169 1.02, N167 1.42, Si159 1.70"}, "bader_charges_e": {"N142": -1.6, "Si159": 2.85, "N166": -1.24}, "loewdin_charges_e": {"N142": -0.89, "Si159": 1.11, "N166": -0.58, "mean of all atoms": 0.05}, "gap_eV": {"r²SCAN+rVV10": 3.5, "HSE06-D3(BJ)": 4.34}, "band_edges_from_the_vacuum_eV": {"r²SCAN+rVV10": {"highest_filled": -4.97, "lowest_empty": -1.48}, "HSE06-D3(BJ)": {"highest_filled": -5.57, "lowest_empty": -1.23}}, "dipole_e_Å": 0.16}, {"state": "the leaving gas", "is": "a molecule of HCl", "lengths_Å": {"H168–Cl165": 1.28}, "stiff_vibrations_per_cm": [2973], "bonded_neighbours_Å": {"Cl165": "H168 1.28", "H168": "Cl165 1.28"}, "bader_charges_e": {"Cl165": -0.29, "H168": 0.29}, "loewdin_charges_e": {"Cl165": -0.19, "H168": 0.28, "mean of all atoms": 0.05}, "homo_lumo_gap_eV": {"r²SCAN+rVV10": 7.77, "HSE06-D3(BJ)": 8.29}}]}, "structures": {"about": "Positions in Å of the reacting groups and the atoms that hold them, with the vacuum along +z. The slab is periodic in its plane, so two bonded atoms may be printed a cell apart. The minima and saddles are r²SCAN+rVV10's.", "the path's start": "Si89 10.48 0.23 13.03; N134 8.48 -2.53 14.42; N142 10.95 1.14 14.41; H146 11.94 1.33 14.49; H148 10.60 0.77 15.28; Si159 8.59 -2.38 16.08; Si161 6.76 -2.74 17.50; Cl164 10.03 -3.69 16.79; Cl165 9.06 -0.47 16.71; N166 12.52 -1.04 17.11; N167 12.18 -0.69 18.46; H168 13.52 -1.21 17.09; H169 12.05 -1.90 16.82; H170 11.92 -1.51 18.99; H171 11.35 -0.10 18.41", "saddle 1": "Si89 10.47 0.23 13.03; N134 8.46 -2.51 14.45; N142 10.92 1.11 14.44; H146 11.88 1.37 14.59; H148 10.44 0.86 15.29; Si159 8.35 -2.38 16.12; Si161 6.38 -2.59 17.40; Cl164 9.24 -4.08 16.94; Cl165 8.73 -0.46 16.82; N166 11.31 -1.92 16.56; N167 11.55 -1.89 18.01; H168 11.75 -1.07 16.22; H169 11.89 -2.67 16.20; H170 11.13 -2.76 18.35; H171 10.91 -1.18 18.36", "saddle 2": "Si89 10.43 0.20 12.96; N134 8.58 -2.40 14.48; N142 11.03 0.77 14.55; H146 11.99 1.12 14.48; H148 10.46 1.48 15.01; Si159 9.06 -2.06 16.10; Si161 7.32 -2.58 17.60; Cl164 9.95 -4.09 16.65; Cl165 8.60 0.11 16.70; N166 10.78 -1.43 16.01; N167 11.45 -1.15 17.27; H168 10.93 -0.25 15.26; H169 11.35 -2.16 15.58; H170 11.32 -1.96 17.87; H171 10.92 -0.39 17.69", "saddle 3": "Si89 10.41 0.19 12.93; N134 8.58 -2.45 14.44; N142 11.05 0.85 14.52; H146 11.99 1.25 14.38; H148 10.43 1.51 15.00; Si159 9.05 -2.21 16.07; Si161 7.22 -2.01 17.52; Cl164 9.51 -4.25 16.68; Cl165 8.81 0.52 16.70; N166 10.72 -1.61 16.10; N167 11.33 -1.24 17.36; H168 11.05 0.01 15.15; H169 11.30 -2.36 15.73; H170 11.12 -1.96 18.06; H171 10.83 -0.41 17.66", "the path's end": "Si89 10.43 0.20 12.95; N134 8.52 -2.52 14.43; N142 11.12 0.96 14.44; H146 12.02 1.40 14.20; H148 10.49 1.64 14.98; Si159 8.99 -2.35 16.04; Si161 7.40 -1.77 17.67; Cl164 9.36 -4.32 16.67; Cl165 9.27 2.46 16.25; N166 10.43 -1.42 16.25; N167 10.64 -0.46 17.30; H168 11.25 0.19 15.12; H169 11.29 -1.95 16.12; H170 10.34 -0.83 18.19; H171 10.09 0.38 17.09"}, "notes_on_the_results": {"doubts": ["The path's start lies 0.59 eV above the adsorbed complex. No path up to it was converged, so a higher saddle may lie there. Or a much easier way may start from that complex."]}, "run_times": ["search for the lowest product with the learned potential PET-MAD and D3(BJ), 2 runs (167 to 171 atoms): 724 to 938 s each on 16 vCPUs (AMD EPYC).", "first guesses at the step's saddles with the learned potential PET-MAD and D3(BJ), 2 runs (167 to 171 atoms): 443 to 1,200 s each on 16 vCPUs (AMD EPYC, Intel Xeon).", "relaxations with a learned potential, and not DFT, 3 runs (165 to 171 atoms): 40 to 56 s each on one shared H100.", "checks of the proposed structures with the learned potential PET-MAD and D3(BJ), 3 runs (167 to 171 atoms): 44 to 414 s each on 8 vCPUs (AMD EPYC).", "r²SCAN+rVV10 relaxation in our DFT code, with the learned potential PET-MAD choosing the steps, 15 runs (159 to 171 atoms): 33 to 122 s each on 16 vCPUs (AMD EPYC, Intel Xeon).", "r²SCAN+rVV10 single point in our DFT code, with a search for lower electronic states, 22 runs (159 to 171 atoms): 45 to 309 s each on 16 vCPUs (AMD EPYC, Intel Xeon, Intel Xeon 6975P-C).", "r²SCAN+rVV10 relaxation of a molecule in our DFT code, with the learned potential PET-MAD choosing the steps, 3 runs (2 to 8 atoms): 12 to 30 s each on 8 vCPUs (AMD EPYC, Intel Xeon).", "r²SCAN+rVV10 single point of a molecule in our DFT code, with a search for lower electronic states, 3 runs (2 to 8 atoms): 12 to 29 s each on 8 vCPUs (AMD EPYC).", "search for the step's paths with the learned potential PET-MAD and D3(BJ) (171 atoms): 9,968 s on 16 vCPUs (AMD EPYC).", "searches for saddles and their ends with a learned potential, and not DFT, 3 runs (171 atoms): 19 to 767 s each on one shared H100.", "turning groups about their bonds, with no energies: 5 s on 4 vCPUs (AMD EPYC).", "r²SCAN+rVV10 search for saddles and their ends in our DFT code, with the learned potential PET-MAD choosing the steps, 2 runs (171 atoms): 1,214 to 3,467 s each on 16 vCPUs (AMD EPYC, Intel Xeon).", "rev-vdW-DF2 single point in our DFT code, with a search for lower electronic states, 2 runs (165 to 169 atoms): 44 to 74 s each on 16 vCPUs (AMD EPYC).", "RPBE single point in our DFT code, with a search for lower electronic states, 2 runs (165 to 169 atoms): 31 to 34 s each on 16 vCPUs (AMD EPYC, Intel Xeon).", "HSE06-D3(BJ) single point in our DFT code, with a search for lower electronic states (169 atoms): 14 s on one H100.", "ωB97M-V single point in our DFT code, with a search for lower electronic states (169 atoms): 27 s on one H100.", "rev-vdW-DF2 single point of a molecule in our DFT code, with a search for lower electronic states, 2 runs (2 to 6 atoms): 9 to 39 s each on 8 vCPUs (AMD EPYC, Intel Xeon).", "RPBE single point of a molecule in our DFT code, with a search for lower electronic states, 2 runs (2 to 6 atoms): 5 to 6 s each on 8 vCPUs (AMD EPYC).", "HSE06-D3(BJ) single point of a molecule in our DFT code, with a search for lower electronic states, 2 runs (2 to 6 atoms): 10 to 11 s each on 8 vCPUs (AMD EPYC).", "ωB97M-V single point of a molecule in our DFT code, with a search for lower electronic states, 2 runs (2 to 6 atoms): 32 to 99 s each on 8 vCPUs (AMD EPYC, Intel Xeon).", "HSE06-D3(BJ) single point in our DFT code, with a search for lower electronic states (165 atoms): 595 s on 16 vCPUs (Intel Xeon).", "ωB97M-V single point in our DFT code, with a search for lower electronic states (165 atoms): 1,758 s on 16 vCPUs (Intel Xeon).", "rev-vdW-DF2 single points on 6 structures in our DFT code, with a search for lower electronic states (171 atoms): 350 s on 16 vCPUs (AMD EPYC).", "RPBE single points on 6 structures in our DFT code, with a search for lower electronic states (171 atoms): 218 s on 16 vCPUs (Intel Xeon).", "HSE06-D3(BJ) single points on 6 structures in our DFT code, with a search for lower electronic states (171 atoms): 82 s on one H100.", "ωB97M-V single points on 6 structures in our DFT code, with a search for lower electronic states (171 atoms): 13,101 s on 16 vCPUs (Intel Xeon).", "r²SCAN+rVV10 force constants by finite differences in our DFT code, 7 runs (165 to 171 atoms): 747 to 3,320 s each on 16 vCPUs (AMD EPYC, Intel Xeon).", "r²SCAN+rVV10 force constants by finite differences in our DFT code, 2 runs (2 to 6 atoms): 61 to 76 s each on 8 vCPUs (AMD EPYC, Intel Xeon).", "single points of a molecule or a capped cluster in HSE06-D3(BJ), ωB97M-V, r²SCAN+rVV10, in a triple-zeta basis, in our DFT code, 9 runs (2 to 23 atoms): 4 to 24 s each on 8 vCPUs (AMD EPYC, Intel Xeon).", "CCSD(T) of a molecule or a capped cluster in a triple-zeta basis, with MP2 in a quadruple-zeta one, in our DFT code, 7 runs (17 to 23 atoms): 45 to 693 s each on 16 vCPUs (AMD EPYC, Intel Xeon).", "CCSD(T) of a molecule or a capped cluster in a triple-zeta basis, with MP2 in a quadruple-zeta one, in our DFT code, 2 runs (2 to 6 atoms): 5 to 15 s each on 8 vCPUs (AMD EPYC, Intel Xeon)."]}